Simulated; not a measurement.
{"formula": "RbYCuSe3", "space_group": "P2_1/m", "property": "band gap", "method": {"name": "HSE06, without phonons or spin–orbit coupling", "program": "dft", "known_error": "In our tests HSE06 closed several narrow gaps, of up to 0.3 eV, and an optical one of 0.75 eV. A zero can also be false where the real crystal has a lower symmetry."}, "notes": ["The calculation keeps the crystal's symmetry, so it could miss a gap that needs orbitals or charges to order, or atoms to pair."], "values": {"band_gap_eV": 0.0}, "structure": {"cell": {"a": 9.24, "b": 4.055, "c": 9.614, "beta": 109.55}, "sites": [["Rb", "2e", 0.2097, 0.25, 0.2452], ["Y", "2e", 0.6756, 0.25, 0.1406], ["Cu", "2e", 0.0826, 0.25, 0.6043], ["Se", "2e", 0.1107, 0.25, 0.8626], ["Se", "2e", 0.5293, 0.25, 0.8305], ["Se", "2e", 0.8121, 0.25, 0.4625]], "relaxed_in": "r²SCAN+rVV10", "starting_structure": "a calculated one from the Alexandria database"}, "ground_state": {"method": "r²SCAN+rVV10", "program": "dft", "energy_above_hull_meV_per_atom": 53, "band_gap_eV": 0.0, "magnetic_order": "none"}, "run_times": {"this_property": ["HSE06 single point with band energies (12 atoms, 48 k-points, bands at 6 k-points): 42 s on 16 vCPUs (Intel Xeon).", "HSE06 single point (12 atoms, 48 k-points): 50 s on 16 vCPUs (Intel Xeon).", "Together these used 25 vCPU-minutes."]}}